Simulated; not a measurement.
{"material": "amorphous Ta₅₄Mg₃₇Hf₉ oxide", "nominal_atomic_percent": {"Hf": 3.1, "Mg": 12.76, "O": 65.52, "Ta": 18.62}, "how_its_cells_were_made": "The learned potential PET-MAD-S 1.6 cooled 6 melts of about 97 atoms (starting temperature 4200 to 4400 K) at 92 to 97 K/ps, with its pressure corrected to DFT's, to 45% of their starting temperature, and then to 300 K in a few ps. VASP, in r²SCAN+rVV10 without spin, then relaxed each glass's atoms and volume at 0 K. Springs kept the hot anions from pairing. So fast a quench leaves more disorder than a real glass has, and the composition may really crystallise or unmix.", "cell": "Number 4 of 6. One cell's values scatter about the glass's.", "atoms_in_the_cell": {"Hf": 3, "Mg": 13, "O": 64, "Ta": 18}, "structure": {"method": "A learned potential's quench, last relaxed in r²SCAN+rVV10 by our DFT code.", "cubic_cell_side_angstrom": 10.651, "positions_angstrom": {"Hf": [[7.4, 10.37, 9.82], [6.87, 3.7, 5.98], [7.29, 3.35, 2.73]], "Mg": [[4.49, 5.25, 3.83], [3.39, 9.48, 4.15], [10.48, 3.52, 2.17], [2.88, 7.3, 7.42], [9.96, 8.57, 1.67], [2.58, 2.16, 0.81], [10.11, 5.62, 0.34], [1.26, 9.52, 6.22], [1.62, 4.71, 8.55], [4.23, 4.32, 7.29], [10.52, 0.41, 9.73], [4.97, 7.63, 2.11], [5.37, 1.68, 8.62]], "O": [[8.16, 9.48, 1.08], [5.54, 4.22, 2.46], [2.8, 6.24, 9.17], [3.72, 0.73, 9.36], [5.05, 7.41, 6.94], [5.13, 5.91, 0.38], [2.92, 3.23, 8.27], [2.6, 5.65, 4.49], [3.2, 4.14, 0.4], [3.68, 8.97, 8.52], [6.25, 2.48, 4.49], [8.76, 3.35, 6.54], [7.24, 3.52, 0.64], [8.97, 4.98, 2.2], [8.38, 4.34, 8.88], [3.09, 0.14, 1.14], [5.33, 5.06, 5.7], [5.68, 10.13, 0.28], [9.14, 2.15, 2.78], [4.67, 2.16, 0.79], [3.17, 8.85, 6.02], [4.13, 1.33, 3.42], [9.97, 7.53, 0.05], [7.1, 1.63, 9.46], [7.85, 4.49, 4.32], [2.42, 5.34, 6.85], [3.1, 3.13, 5.35], [7.97, 10.0, 3.77], [1.39, 1.64, 9.91], [6.86, 8.76, 6.16], [6.75, 1.26, 2.18], [5.56, 6.97, 3.97], [2.04, 8.26, 3.37], [8.97, 7.14, 7.81], [1.07, 8.13, 7.73], [3.6, 0.79, 6.86], [1.86, 0.08, 4.53], [10.25, 5.55, 5.71], [0.44, 3.71, 7.23], [3.56, 8.08, 0.52], [5.32, 3.82, 9.14], [10.65, 5.77, 8.91], [9.67, 1.93, 8.62], [7.52, 5.57, 6.69], [8.14, 7.14, 4.6], [10.38, 10.39, 2.5], [8.37, 0.61, 6.84], [10.11, 3.63, 0.25], [9.77, 0.73, 4.99], [1.34, 6.02, 1.12], [0.85, 0.69, 7.27], [0.5, 2.59, 5.07], [9.22, 9.61, 9.02], [6.04, 10.24, 8.24], [3.52, 6.27, 2.34], [4.82, 9.45, 2.78], [5.43, 2.6, 6.85], [1.21, 9.51, 10.02], [8.99, 1.01, 0.3], [10.35, 7.17, 2.99], [10.02, 8.96, 5.83], [1.31, 2.23, 2.38], [0.53, 4.79, 3.62], [5.19, 10.51, 5.33]], "Ta": [[5.29, 3.94, 0.33], [0.59, 1.06, 3.68], [1.51, 4.3, 5.47], [2.36, 1.51, 8.28], [9.32, 5.83, 3.94], [6.42, 6.86, 5.62], [1.69, 6.53, 3.03], [3.17, 6.06, 0.31], [8.46, 9.82, 5.6], [8.46, 0.34, 2.21], [9.38, 5.25, 7.49], [10.26, 7.99, 8.87], [8.65, 2.82, 9.98], [3.05, 9.62, 10.22], [4.52, 1.67, 5.23], [4.94, 0.41, 1.81], [9.96, 1.85, 6.65], [4.89, 9.39, 6.94]]}}, "density": {"method": "The volume that VASP's r²SCAN+rVV10 gave after the learned potential's quench.", "known_error": "It was 4% from the measured density (root mean square) in 45 oxide glasses and dense films.", "g_per_cm3": 7.05}, "thermal_conductivity": {"method": "Calculated by the harmonic theory of Allen and Feldman, in r²SCAN+rVV10 without spin, by our plane-wave PAW DFT code. That relaxed the cell's atoms again at its volume, to 0.003 eV/Å, and found its force constants by perturbation theory, at 500 eV and Γ. They were interpolated to 4×4×4 wavevectors, with the long-ranged forces of the Born charges. A mode's diffusivity sums its couplings to the others by the heat flux, and we gave that sum's delta function a Gaussian's standard deviation of 1.2 meV, which is four spacings of the lower half of the modes. The modes have Bose–Einstein statistics, and the structure is frozen at every temperature. Anharmonicity, the long free paths of sound waves, any electrons' heat and a film's interfaces are left out.", "known_error": "It usually reads low, and it failed its check on films. For about 55 bulk oxide glasses at room temperature, it gave a median 0.8 of the measured value, and 0.65 to 1.1 for eight in ten. About a quarter of those were measured as diffusivities, which we multiplied by our own heat capacities. For 19 oxide and nitride films the median was 0.8 too, but that range was 0.5 to 1.6, and it predicted the changes between one laboratory's films no better than assuming none. In–Zn and In–Ga–Zn oxides read 0.45 to 0.75, and no oxide of Hf or Zr could be checked. Other temperatures are nearly unchecked, and the cold values can be much lower still, as Si₃N₄'s was at 100 K.", "at_300_k_w_per_m_k": 0.804, "along_x_y_and_z_at_300_k_w_per_m_k": [0.751, 0.794, 0.867], "by_temperature_w_per_m_k": {"100 K": 0.387, "150 K": 0.546, "200 K": 0.662, "250 K": 0.745, "300 K": 0.804, "400 K": 0.878, "500 K": 0.919, "600 K": 0.944}}, "dielectric_response": {"method": "Perturbation theory in r²SCAN+rVV10 by our DFT code, on a shifted 2×2×2 mesh, with the ions' part from the harmonic modes at Γ. One soft mode can dominate that part in a cell.", "known_error": "These weren't themselves checked against measurements. In 356 oxide cells both constants were a median 2% above those of a method in VASP, whose static constant erred by about 25% against measured oxides. That one was 1.6 to 1.8 times too high for five of nine films with much La or Zr, and only 0.4 to 0.6 of the four highest measured constants, those of Nb₂O₅, SrTa₂O₆, LaLuO₃ and a bismuth borate.", "electronic_dielectric_constant": 4.01, "static_dielectric_constant": 18.3, "mean_born_charges_e": {"Hf": 4.85, "Mg": 2.29, "O": -2.31, "Ta": 5.75}}, "run_times": ["r²SCAN+rVV10 relaxation, perturbation theory with a field and Allen–Feldman sums in our DFT code (98 atoms): 530 s on 16 vCPUs (AMD EPYC)."]}